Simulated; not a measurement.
{"material": "amorphous SiO₂/largely crystalline HfO₂ with an oxide layer of 75% Pb and 25% Ta", "family": "dipole layers between amorphous silica and largely crystalline hafnia", "design": {"dopant": "Pb", "codopant": "Ta", "share": 25}, "added_cations_1e14_per_cm2": {"Pb": 5.44, "Ta": 1.81}, "method": "Learned potentials made this structure. NEP89 quenched the two films, and PET-MAD relaxed them, and then, with every mass set to 25 u, melted the middle of the stack at 5000 K, held it at 3200 K for 4.5 ps, cooled it to 1400 K in 9 ps and then to 100 K, and relaxed it. r²SCAN at 500 eV (PAW, Γ point, dipole correction) then relaxed it for up to 12 steps, towards 0.12 eV/Å. Atoms tagged 0 stayed where the potentials put them, and those tagged 2 moved as one body. The undoped stacks' and crystalline oxides' values were calculated beforehand in the DFT code, with the same PAW files. A threshold shift is the vacuum step of a blank, which is the same stack with a layer of HfO₂, less this stack's.", "check_against_measurements": "This method missed its check: for six elements, differences between mean shifts were 0.32 V off, where 0.25 was allowed and predicting no change gives 0.44. That supports a large change's direction, and not its size. The other quantities are unchecked. No measured shift was compared for Pb.", "limits": "There is no silicon channel, gate metal or fixed charge, and the layer was put at the interface by hand. The potentials have no explicit long-range electrostatics. PET-MAD's energies favour large dipoles more than r²SCAN's do, so it probably exaggerates differences between layers. The slab's free faces can set its gap. The melt's height is fixed by an assumed volume for each oxide, which the added thickness mostly repeats.", "note": "This is one small glass. Its step scatters from glass to glass by 0.6 to 1.2 V, depending on the layer, so only the mean of many is a prediction. A state's shares are as the DFT code divides it among the atoms, and another division would give other shares.", "zero_of_the_shifts": "The blank only adds HfO₂ to HfO₂, which should shift nothing, yet its vacuum step lies 0.26 ± 0.05 V from that of the stack with no layer, for an unknown cause. So the zero of these shifts is unsure by about that much, and those from the blank were mostly more negative than the measured ones.", "threshold_shift_of_all_cells_V": {"mean": -0.718, "standard_error": 0.073, "cells": 128, "mean_from_the_stack_with_no_layer": -0.453}, "r2SCAN": {"vacuum_step_hafnia_less_silica_eV": 0.36, "slab_gap_eV": 3.283, "highest_filled_state_shares": {"Si": 0.0, "O": 0.95, "Hf": 0.04, "Ta": 0.0, "Pb": 0.0}, "lowest_empty_state_shares": {"Si": 0.05, "O": 0.43, "Hf": 0.0, "Ta": 0.0, "Pb": 0.52}, "threshold_shift_V": -2.201, "largest_force_left_eV_per_angstrom": 0.119, "dopants": {"Pb": {"effective_coordination_number": 2.75, "oxygen_bond_angstrom": 2.283, "share_of_its_oxygens_on_Si": 0.67, "share_of_its_oxygens_on_Hf": 0.2}, "Ta": {"effective_coordination_number": 5.29, "oxygen_bond_angstrom": 1.96, "share_of_its_oxygens_on_Si": 0.2, "share_of_its_oxygens_on_Hf": 0.5}}, "Si_O_Si_bridges": 41, "oxygens_on_one_Si": 14, "O_O_bonds": 0}, "structure_from_the_learned_potentials": {"cell_angstrom": [10.5, 10.5, 30.0], "elements": "Si O O O O Si Si O O O Si O Si O O Si Si O Si Si O O O O O O O Si O O Si O O O O O O O Si O Si Si O O Si O Si O O O O Si O O O O Si O O O Si O O Si O O Si O O Si Si Si O O O O Hf O O Hf Hf O O O O O Hf O O O O O Hf O O O Hf O O O O O O Hf O O Hf Hf Hf O O O O O Hf O O Hf Hf Hf O O Hf O O Hf O O O O Hf Hf O O Hf O Hf O Hf Hf O Hf Hf O Ta Pb Pb O Pb O Pb O O O Pb O O Ta O O O O Pb", "tags": "1111101001001000110101010100110100111100100110101001001000011110010110111121112112111211121211222122111121221212211111122222212121221122221222221111111111111111111", "positions_angstrom": [[8.416, 8.465, 16.678], [8.328, 7.955, 10.661], [9.374, 8.253, 13.011], [8.641, 1.244, 11.093], [6.888, 7.379, 13.004], [1.683, 9.349, 6.094], [9.184, 6.849, 9.843], [3.358, 4.165, 8.69], [4.925, 0.256, 5.852], [9.674, 5.812, 10.953], [9.61, 0.079, 6.279], [5.833, 0.377, 8.319], [2.43, 0.914, 10.971], [0.012, 7.313, 8.971], [5.95, 8.423, 5.523], [5.747, 9.278, 8.589], [8.615, 2.574, 10.176], [1.725, 1.902, 12.001], [7.364, 8.308, 6.367], [0.899, 4.378, 14.317], [2.105, 6.207, 7.938], [0.288, 4.471, 12.763], [8.967, 1.576, 6.101], [7.39, 9.869, 12.34], [4.511, 8.769, 7.643], [5.436, 8.66, 10.047], [7.072, 8.589, 7.95], [4.584, 9.181, 6.049], [10.07, 3.317, 10.341], [1.082, 9.329, 14.005], [1.116, 0.447, 8.4], [10.485, 5.259, 15.378], [8.209, 4.13, 6.791], [3.106, 8.949, 5.371], [5.009, 5.748, 14.086], [7.006, 9.244, 16.729], [7.47, 3.57, 10.722], [4.195, 3.577, 15.561], [8.014, 2.541, 7.023], [8.266, 6.064, 8.691], [7.955, 8.35, 12.221], [0.682, 6.831, 7.566], [0.907, 7.991, 6.488], [9.494, 0.35, 13.489], [5.343, 7.276, 13.56], [1.533, 2.036, 8.384], [8.187, 0.797, 12.598], [8.243, 2.182, 8.595], [1.6, 5.037, 10.392], [2.145, 10.183, 7.406], [6.48, 2.259, 6.615], [9.98, 9.392, 14.023], [10.131, 0.107, 7.836], [10.202, 5.732, 6.91], [0.917, 2.872, 14.811], [7.892, 6.78, 6.198], [8.597, 5.654, 7.141], [3.987, 2.076, 7.425], [8.492, 9.428, 5.959], [3.613, 6.09, 16.27], [0.221, 4.572, 11.152], [3.663, 6.603, 9.886], [8.304, 6.874, 16.41], [5.31, 1.259, 7.056], [0.48, 10.253, 5.4], [3.463, 1.803, 9.998], [3.064, 2.584, 8.623], [1.356, 0.072, 9.956], [4.411, 7.535, 12.211], [2.675, 5.5, 9.258], [4.945, 7.228, 10.679], [3.795, 5.058, 15.053], [7.81, 7.746, 20.238], [5.611, 9.174, 19.976], [1.976, 9.277, 22.815], [4.65, 0.815, 15.901], [3.856, 6.31, 18.199], [9.27, 8.84, 18.017], [8.974, 9.277, 22.813], [1.654, 6.88, 20.517], [2.823, 3.708, 19.89], [3.726, 8.951, 24.628], [7.425, 1.933, 13.437], [0.555, 2.651, 19.969], [1.767, 8.647, 19.29], [1.972, 1.305, 22.613], [9.171, 1.827, 20.636], [10.286, 7.745, 20.513], [9.331, 1.005, 18.818], [5.475, 4.026, 22.813], [4.608, 2.729, 20.203], [8.976, 4.029, 22.817], [5.866, 7.294, 20.623], [2.423, 2.514, 18.111], [3.725, 1.258, 24.568], [0.224, 6.51, 24.578], [3.727, 10.39, 23.097], [7.894, 4.137, 15.746], [7.225, 6.509, 24.573], [1.976, 4.029, 22.812], [3.978, 8.43, 17.573], [7.575, 0.086, 20.876], [3.791, 0.149, 21.011], [5.63, 0.964, 20.398], [0.228, 3.699, 24.627], [4.646, 0.554, 18.509], [5.475, 7.805, 24.203], [0.224, 10.392, 23.098], [6.276, 4.091, 19.34], [7.224, 3.7, 24.629], [10.343, 0.072, 20.985], [0.224, 8.953, 24.626], [8.973, 1.306, 22.617], [5.732, 6.212, 18.954], [4.352, 2.334, 17.213], [3.746, 7.477, 20.199], [3.545, 5.092, 21.058], [5.116, 9.474, 16.316], [9.035, 6.054, 20.132], [8.974, 7.806, 24.204], [8.976, 6.557, 22.619], [3.726, 6.509, 24.575], [5.474, 2.554, 24.203], [5.473, 1.304, 22.617], [0.225, 1.259, 24.57], [3.635, 9.433, 19.432], [7.223, 8.95, 24.628], [2.137, 5.6, 18.993], [5.473, 6.552, 22.62], [8.075, 4.724, 18.578], [8.975, 2.554, 24.203], [1.974, 7.806, 24.207], [7.258, 2.542, 20.34], [7.15, 5.324, 20.952], [0.225, 5.144, 23.104], [5.476, 9.276, 22.811], [3.726, 5.143, 23.102], [7.226, 1.258, 24.574], [9.113, 9.323, 20.003], [7.226, 5.141, 23.102], [1.974, 6.557, 22.622], [1.975, 2.554, 24.199], [7.226, 10.392, 23.1], [3.725, 3.7, 24.627], [9.199, 5.175, 16.872], [7.949, 1.991, 16.381], [7.427, 4.182, 13.472], [10.061, 6.098, 18.295], [2.237, 1.282, 14.078], [5.002, 8.397, 14.651], [1.972, 8.422, 12.071], [2.411, 5.038, 14.179], [6.068, 6.109, 10.71], [9.349, 9.128, 15.495], [1.02, 8.622, 17.139], [3.149, 10.201, 11.762], [4.263, 4.283, 18.374], [0.52, 1.937, 18.128], [6.244, 2.727, 17.748], [0.252, 5.303, 20.979], [10.001, 3.218, 17.228], [0.999, 0.369, 17.253], [6.203, 4.535, 9.279]]}, "structure_after_r2SCAN": {"cell_angstrom": [10.5, 10.5, 30.0], "elements": "Si O O O O Si Si O O O Si O Si O O Si Si O Si Si O O O O O O O Si O O Si O O O O O O O Si O Si Si O O Si O Si O O O O Si O O O O Si O O O Si O O Si O O Si O O Si Si Si O O O O Hf O O Hf Hf O O O O O Hf O O O O O Hf O O O Hf O O O O O O Hf O O Hf Hf Hf O O O O O Hf O O Hf Hf Hf O O Hf O O Hf O O O O Hf Hf O O Hf O Hf O Hf Hf O Hf Hf O Ta Pb Pb O Pb O Pb O O O Pb O O Ta O O O O Pb", "tags": "1111101001001000110101010100110100111100100110101001001000011110010110111121112112111211121211222122111121221212211111122222212121221122221222221111111111111111111", "positions_angstrom": [[8.839, 8.413, 16.472], [8.37, 8.028, 10.56], [9.61, 8.307, 12.785], [8.795, 1.234, 11.018], [7.095, 7.404, 12.889], [1.683, 9.349, 6.094], [9.186, 6.851, 9.831], [3.358, 4.165, 8.69], [4.925, 0.256, 5.852], [9.662, 5.821, 10.962], [9.61, 0.079, 6.279], [5.833, 0.377, 8.319], [2.527, 0.85, 10.928], [0.012, 7.313, 8.971], [5.95, 8.423, 5.523], [5.747, 9.278, 8.589], [8.664, 2.576, 10.149], [1.855, 1.785, 12.011], [7.364, 8.308, 6.367], [1.244, 4.311, 14.139], [2.105, 6.207, 7.938], [0.412, 4.402, 12.691], [8.967, 1.576, 6.101], [7.564, 9.923, 12.348], [4.511, 8.769, 7.643], [5.467, 8.641, 10.031], [7.072, 8.589, 7.95], [4.584, 9.181, 6.049], [10.094, 3.369, 10.252], [1.369, 9.331, 13.747], [1.116, 0.447, 8.4], [10.959, 5.282, 15.197], [8.209, 4.13, 6.791], [3.106, 8.949, 5.371], [5.319, 5.734, 13.923], [7.457, 9.231, 16.522], [7.504, 3.53, 10.718], [4.574, 3.514, 15.249], [8.014, 2.541, 7.023], [8.266, 6.064, 8.691], [8.121, 8.417, 12.139], [0.682, 6.831, 7.566], [0.907, 7.991, 6.488], [9.755, 0.374, 13.359], [5.565, 7.298, 13.482], [1.533, 2.036, 8.384], [8.407, 0.832, 12.552], [8.243, 2.182, 8.595], [1.598, 5.08, 10.37], [2.145, 10.183, 7.406], [6.48, 2.259, 6.615], [10.272, 9.407, 13.808], [10.131, 0.107, 7.836], [10.202, 5.732, 6.91], [1.302, 2.824, 14.684], [7.892, 6.78, 6.198], [8.597, 5.654, 7.141], [3.987, 2.076, 7.425], [8.492, 9.428, 5.959], [3.807, 5.98, 16.006], [0.233, 4.591, 11.113], [3.732, 6.553, 9.875], [8.691, 6.828, 16.2], [5.31, 1.259, 7.056], [0.48, 10.253, 5.4], [3.506, 1.8, 9.965], [3.064, 2.584, 8.623], [1.388, 0.05, 9.938], [4.548, 7.523, 12.184], [2.675, 5.5, 9.258], [5.025, 7.194, 10.651], [4.086, 4.976, 14.79], [8.321, 7.655, 19.942], [6.123, 9.077, 19.606], [2.542, 9.16, 22.443], [5.141, 0.841, 15.523], [4.332, 6.212, 17.883], [9.766, 8.762, 17.758], [9.54, 9.16, 22.442], [2.134, 6.81, 20.185], [3.316, 3.61, 19.549], [4.292, 8.834, 24.256], [7.724, 2.003, 13.397], [1.088, 2.573, 19.608], [2.243, 8.546, 18.922], [2.537, 1.187, 22.242], [9.721, 1.751, 20.281], [10.805, 7.666, 20.264], [9.883, 0.943, 18.465], [6.041, 3.908, 22.442], [5.128, 2.537, 19.704], [9.542, 3.912, 22.445], [6.378, 7.194, 20.27], [2.925, 2.409, 17.783], [4.29, 1.141, 24.196], [0.79, 6.393, 24.207], [4.292, 10.273, 22.725], [8.366, 4.128, 15.497], [7.791, 6.392, 24.201], [2.542, 3.912, 22.44], [4.435, 8.309, 17.288], [8.122, -0.014, 20.525], [4.333, 0.061, 20.644], [6.179, 0.822, 20.037], [0.794, 3.582, 24.255], [5.145, 0.358, 18.052], [6.04, 7.687, 23.832], [0.79, 10.275, 22.726], [6.761, 3.99, 19.027], [7.79, 3.582, 24.257], [10.909, -0.001, 20.623], [0.79, 8.835, 24.255], [9.538, 1.188, 22.245], [6.233, 6.126, 18.606], [4.853, 2.281, 16.908], [4.231, 7.377, 19.9], [4.238, 4.901, 20.675], [5.565, 9.562, 16.205], [9.542, 5.974, 19.866], [9.54, 7.688, 23.833], [9.542, 6.439, 22.248], [4.292, 6.392, 24.204], [6.04, 2.436, 23.831], [6.038, 1.187, 22.246], [0.79, 1.142, 24.198], [4.113, 9.305, 19.12], [7.789, 8.833, 24.256], [2.644, 5.482, 18.717], [6.038, 6.435, 22.248], [8.585, 4.654, 18.31], [9.541, 2.436, 23.831], [2.54, 7.689, 23.836], [7.782, 2.434, 19.979], [7.663, 5.224, 20.612], [0.791, 5.027, 22.733], [6.042, 9.158, 22.44], [4.292, 5.025, 22.731], [7.792, 1.141, 24.203], [9.646, 9.228, 19.729], [7.791, 5.024, 22.73], [2.54, 6.439, 22.251], [2.541, 2.437, 23.828], [7.792, 10.275, 22.729], [4.291, 3.583, 24.256], [9.66, 5.164, 16.665], [8.456, 1.942, 16.022], [7.642, 4.293, 13.394], [10.562, 6.108, 18.032], [2.599, 1.184, 14.04], [5.29, 8.406, 14.579], [2.13, 8.356, 11.877], [2.753, 4.92, 13.835], [6.163, 6.094, 10.654], [9.739, 9.077, 15.281], [1.503, 8.56, 16.761], [3.334, 10.113, 11.56], [4.763, 4.204, 18.012], [1.005, 1.888, 17.739], [6.76, 2.662, 17.393], [0.796, 5.202, 20.627], [10.467, 3.233, 16.973], [1.458, 0.358, 16.753], [6.212, 4.469, 9.294]]}, "run_times": ["melt and quench of 2 cells with the learned potential PET-MAD, 64 runs (163 atoms): 2,686 to 6,185 s each on 4 vCPUs (AMD EPYC).", "r²SCAN relaxation, 128 runs (163 atoms): 104 to 767 s each on 16 vCPUs (AMD EPYC, Intel Xeon).", "HSE06 single point, 4 runs (163 atoms): 394 to 766 s each on 16 vCPUs (AMD EPYC, Intel Xeon)."]}